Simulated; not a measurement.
{"formula": "Tl2FeVF6", "space_group": "I4/mmm", "property": "altermagnetism and spin splitting", "method": {"name": "r²SCAN+U (U = 2.5 eV on Fe and 1 eV on V)", "program": "dft", "known_error": "Its classing of a given order agreed with a second analysis for all 137 antiferromagnets in our tests, so it is as sure as the calculated order and structure."}, "notes": ["In the calculated order, spins are opposed in all of the Fe–V pairs at 4.11 Å and in none at 4.23 Å. The real crystal's pattern can be another.", "The values leave out spin–orbit coupling.", "The remaining notes are on the crystal's structure and ground state.", "In our tests on five chlorides and bromides, the gap in r²SCAN with a U was up to 1.5 eV too narrow. We have tested no fluoride, whose gap may be several eV too narrow.", "With spin–orbit coupling a gap in r²SCAN+U is usually too narrow, so it needn't be nearer the real one than the gap without.", "r²SCAN+U can choose the wrong magnetic order, or give one to a crystal that really has none.", "With a U, an order of the d orbitals can distort a crystal far more than it really does."], "caution": "The crystal's structure or ground state is in some doubt; see the notes after the results.", "values": {"is_altermagnet": false, "largest_spin_moment_within_a_sphere_μB": 3.46}, "structure": {"cell": {"a": 5.978, "c": 8.228}, "sites": [["Tl", "4d", 0, 0.5, 0.25], ["Fe", "2a", 0, 0, 0], ["V", "2b", 0, 0, 0.5], ["F", "4e", 0, 0, 0.2445], ["F", "8h", 0.252, 0.252, 0]], "relaxed_in": "r²SCAN+U (U = 2.5 eV on Fe and 1 eV on V)", "starting_structure": "a calculated one from the Alexandria database"}, "ground_state": {"method": "r²SCAN+U", "program": "dft", "energy_above_hull_meV_per_atom": 11, "magnetic_order": "antiferromagnetic"}, "notes_on_the_results": {"notes": ["It isn't an altermagnet, since a translation takes one spin's atoms to the other's, which makes the two spins' bands the same at every k-point. None of the orders that were searched is one.", "The remaining notes are on the crystal's structure and ground state.", "The crystal's relaxation began in space group Immm with 10 atoms in the primitive cell, and ended within 0.03 Å of the higher symmetry of space group I4/mmm.", "The lowest calculated mixture of competing phases rests on the fitted energy of Fe, with which that metal's compounds are usually off by 0.1 eV for each of its atoms, and seldom by over 0.3. Alloys and other metal-rich compounds of Fe are left out in r²SCAN+U, and one of them might lower the mixture."]}}